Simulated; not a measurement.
{"formula": "C7H4BrN", "space_group": "P2_1/c", "property": "spin–orbit splittings at the band edges", "method": {"name": "r²SCAN with spin–orbit coupling", "program": "dft", "known_error": "In our tests on 11 semiconductors with no atom heavier than tellurium, r²SCAN's split-off energies were typically 5% under the measured ones (in Carrier and Wei, arXiv:cond-mat/0403409), while its gaps are usually too narrow, and its spin splittings have had only one test against measurement (Sakano et al., arXiv:1205.3005)."}, "notes": ["The bands, and so the gap, were made self-consistent with spin–orbit coupling, with no atom moved.", "The crystal has an inversion, which with time reversal keeps every level twofold, so no band's spins are split.", "Coordinates of k are in the reciprocal axes of the conventional cell.", "The remaining notes are on the crystal's structure and ground state.", "In a crystal of molecules, the gap in r²SCAN+rVV10 was typically 35 to 45% narrower than by G₀W₀ in our tests."], "structure": {"cell": {"a": 3.828, "b": 10.081, "c": 16.318, "beta": 95.21}, "sites": [["C", "4e", 0.0215, 0.1355, 0.3396], ["C", "4e", 0.0775, 0.1943, 0.483], ["C", "4e", 0.092, 0.6857, 0.5349], ["C", "4e", 0.1332, 0.105, 0.4205], ["C", "4e", 0.1436, 0.7428, 0.6796], ["C", "4e", 0.199, 0.6542, 0.6158], ["C", "4e", 0.2517, 0.7114, 0.7629], ["H", "4e", 0.0631, 0.0668, 0.2905], ["H", "4e", 0.1391, 0.6172, 0.4861], ["H", "4e", 0.1671, 0.1721, 0.5465], ["H", "4e", 0.2649, 0.0114, 0.4338], ["N", "4e", 0.3391, 0.688, 0.8312], ["Br", "4e", 0.41, 0.0126, 0.1401]], "relaxed_in": "r²SCAN+rVV10", "starting_structure": "a measured one from the Crystallography Open Database"}, "values": {"r²SCAN_gap_without_the_coupling_eV": 3.74, "r²SCAN_gap_with_the_coupling_eV": 3.73, "valence_top_at": "near k = (0.33, 0, −0.08)", "conduction_bottom_at": "zone-boundary point k = (0.5, 0, 0)", "valence_spin_splitting_meV": 0, "valence_spin_splitting_coefficient_α_eV_Å": 0, "conduction_spin_splitting_meV": 0, "conduction_spin_splitting_coefficient_α_eV_Å": 0}, "ground_state": {"method": "r²SCAN+rVV10", "program": "dft", "energy_above_hull_meV_per_atom": 387, "magnetic_order": "none"}, "notes_on_the_results": {"notes": ["Without the coupling, neither edge is a threefold level that lies clear of the other bands, so no split-off energy is given.", "The remaining notes are on the crystal's structure and ground state.", "Its volume ends 5% smaller than in the measured structure from which it began. The calculation leaves out thermal and zero-point expansion."]}, "run_times": {"this_property": ["r²SCAN single point, 2 runs (52 atoms): 7 s (20 k-points) and 21 s (64 k-points) on 16 vCPUs.", "r²SCAN single point with band energies, 3 runs (52 atoms, 20 k-points): from 15 s (bands at 15 k-points) to 40 s (bands at 55 k-points) on 16 vCPUs (Intel Xeon), summing to 81 s.", "r²SCAN+SOC single point with band energies (52 atoms, 20 k-points, with a search for the band edges over many further k-points): 20 s on 16 vCPUs (AMD EPYC).", "Together these used 34 vCPU-minutes."]}}